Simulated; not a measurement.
{"formula": "In4As3P", "space_group": "Pmm2", "property": "point defect", "of": {"defect": "interstitial As"}, "method": {"name": "r²SCAN+rVV10 supercell at one k-point, searched from several starting structures in PBEsol, corrected for its size, and set against HSE06's band edges", "program": "VASP 6.6.1, with our DFT code for the band edges and the permittivity, and pydefect 0.10.1 for the correction", "known_error": "This sort of defect wasn't checked systematically, but donors' levels deeper than 0.1 eV were 0.4 eV from measured ones on average, and anion vacancies' 0.6 eV; formation energies were 0.5 eV off for Schottky and Frenkel pairs, nearly all in halides, and a like calculation of neutral oxygen vacancies was 0.8 eV off."}, "caution": "Some of these results are doubtful; see the notes after them.", "structure": {"cell": {"a": 4.264, "b": 8.531, "c": 6.032}, "sites": [["In", "1a", 0, 0, 0], ["In", "1b", 0, 0.5, 0.0151], ["In", "2h", 0.5, 0.2559, 0.4998], ["As", "1c", 0.5, 0, 0.2544], ["As", "2g", 0, 0.2536, 0.7538], ["P", "1d", 0.5, 0.5, 0.2532]], "relaxed_in": "r²SCAN+rVV10", "starting_structure": "a calculated one from the Materials Project"}, "values": {"host_band_gap_eV": 0.64, "stable_charges": [3, 1, 0], "further_charges_may_be_stable": true, "transition_levels": [{"charges": "+3/+1", "above_valence_band_eV": 0.04, "below_conduction_band_eV": 0.59}, {"charges": "+1/0", "above_valence_band_eV": null, "below_conduction_band_eV": null}], "formation_energy_with_fermi_level_at_valence_band_top_eV": {"+3": 2.34, "+2": 2.46, "+1": 2.43, "0": null, "-1": 3.98}, "formation_energy_with_fermi_level_in_mid_gap_eV": 2.75, "growth_for_these_energies": {"favours_the_defect": "most", "chemical_potentials_from_elements_at_0_K_eV": {"As": -0.01}, "in_equilibrium_with": ["elemental P", "solid InAs from the Materials Project"]}, "opposite_growth": {"chemical_potentials_from_elements_at_0_K_eV": {"As": -0.72}, "in_equilibrium_with": ["elemental In", "solid InP from the Materials Project"], "adds_to_formation_energy_eV": 0.7}}, "ground_state": {"method": "r²SCAN+rVV10", "program": "our DFT code", "energy_above_hull_meV_per_atom": 2, "magnetic_order": "none"}, "notes_on_the_results": {"notes": ["Charges from +3 to −3 were calculated, in a supercell of 48 atoms whose images lie 10.4 Å apart. There, at one mean-value k-point, away from Γ, VASP relaxed 34 defect structures with PBEsol, and then, with r²SCAN+rVV10, the best at each charge that the defect held. A relaxation stops, often at its first step in the second functional, once it is predicted to gain under 4 meV more in the first or 8 meV in the second, and that gain is counted. One that runs out of steps may have up to 50 meV left. The size correction (after Kumagai and Oba) uses a static permittivity of 13.7 to 14.4 by axis, from our DFT code's perturbation theory with r²SCAN. That functional gives this crystal a direct gap of only 0.36 eV, so the permittivity is a rough one, from a coarse k-mesh that avoids the points of high symmetry.", "Aligned by the mean electrostatic potential, HSE06's valence-band top lies 0.16 eV below r²SCAN+rVV10's, and its conduction-band bottom 0.15 eV above r²SCAN+rVV10's, whose gap is 0.33 eV with the supercell's settings. Unless it is said below, a deep level stays put while those edges move, so its depth changes by that edge's shift.", "The level (+3/+1) takes more than one electron at once, but there the charge +2 lies 0.07 eV higher, so near that a negative U isn't shown. The level (+1/0) isn't settled: at a charge of 0, not every starting structure settled in the search for a distortion that traps its electron. It isn't known whether the defect can turn negative.", "At a charge of +1, it has 2 As at 2.44 to 2.49 Å and 1 In at 2.51 Å, and one In atom has moved 1.0 Å away from it. At a charge of +3, it has 4 As at 2.61 Å.", "At a charge of −1 it or the atoms near it can rearrange, but the best such structure that was found misses being stable by 0.28 eV where it comes nearest: it has 1 P at 2.33 Å and 2 In at 2.53 to 2.59 Å, and one P atom has moved 1.3 Å away from it.", "These energies put the crystal 2 meV per atom above its competing phases of other formulas, which is within the functional's error, so it is taken as level with them, which narrows the chemical potentials' range or fixes them. From its element at 0 K, whatever else that would form, it costs 0.02 eV less.", "That near the valence-band top, and at so high a charge, (+3/+1) may not lie in the gap at all, given the error of the correction for the cell's size. The search stops at a charge of +3, though the defect has more electrons to lose. So a level may be missing, and the formation energy too high where the Fermi level is low.", "These further numbers aren't settled. By r²SCAN+rVV10's own states, at +3, +2, +1, 0, −1, −2 and −3, (+1/0) lies 0.05 eV inside the conduction band.", "These numbers aren't settled, and are only for information. With the Fermi level at the valence-band top, the formation energy came out at 3.06 eV or less at a charge of 0. A bound isn't a run's energy, but that of the next charge with a weakly bound carrier added.", "With the Fermi level at the valence-band top, the formation energy is 7.22 eV at a charge of −2 and 9.04 eV at −3. By these runs those charges are never stable, and in a larger cell the defect may not keep them.", "The level (+3/+1) lies inside r²SCAN's own valence band, and would leave the gap if it moved with that edge to HSE06's. Only its likeliest places were calculated, so a lower one may have been missed. Only the nearest neighbours are listed, so longer bonds may be left out.", "The remaining notes are on the crystal's structure and ground state.", "In r²SCAN+rVV10, a gap as narrow as this crystal's is often half the real one, or less."]}, "run_times": {"this_property": ["Our DFT code, r²SCAN single point, 2 runs (8 atoms): 10 s (54 k-points) and 20 s (180 k-points) on 4 vCPUs (AMD EPYC).", "Our DFT code, r²SCAN single point with band energies (8 atoms, 108 k-points, bands at 135 k-points): 10 s on 16 vCPUs (AMD EPYC).", "Our DFT code, r²SCAN single point with band energies, 3 runs (8 atoms, 108 k-points): from 10 s (bands at 4 k-points) to 14 s (bands at 17 k-points) on 4 vCPUs (AMD EPYC), summing to 35 s.", "Our DFT code, HSE06 single point with band energies (8 atoms, 108 k-points, bands at 3 k-points): 2.3 min on 16 vCPUs (AMD EPYC).", "Our DFT code, r²SCAN DFPT permittivity and Born charges with their ground state (8 atoms, 54 k-points): 87 s on 16 vCPUs (AMD EPYC).", "Our DFT code, r²SCAN DFPT Γ-point phonons with their ground state (8 atoms, 54 k-points): 7.7 min on 16 vCPUs (AMD EPYC).", "pydefect, finite-size charge corrections, 41 runs: 1 to 4 s each on 4 vCPUs (AMD EPYC), summing to 1.9 min.", "Its runs, timed or not, include those on the perfect crystal, and any on an element, but not those behind its hull of competing phases."]}}